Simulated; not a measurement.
{"formula": "Zr2Fe21B6", "space_group": "Fm-3m", "property": "electric field gradients and quadrupole couplings", "method": {"name": "r²SCAN", "program": "dft", "known_error": "In our tests on 74 crystals, none a known magnet or with a U, 83 quadrupole couplings lay typically 10% from the measured ones, but small ones can be far off, and in four salts with nearly degenerate d orbitals Fe's Mössbauer splittings were mostly 1.6 to 3 times too large."}, "notes": ["The gradients are for atoms at rest. Vzz is the tensor's principal value of largest size. A coupling is the size of eQVzz/h, for the isotope's tabulated quadrupole moment Q (Stone, IAEA, INDC(NDS)-0833, 2021). A site's number counts its element's sites in the structure's order.", "The gradients are those of the magnetic state, whose order, uneven filling of the orbitals or slight distortion can give a site a gradient or an asymmetry that the structure's symmetry forbids. Where it makes a site's atoms differ, the largest is given. An NQR line leaves out the hyperfine field of that order, which would split it.", "The remaining notes are on the crystal's structure and ground state.", "r²SCAN puts the magnetic metals Cr, Fe and Co too low in energy beside many of their compounds, so one that has been made can seem unstable, most of all where that element is among its competing phases.", "r²SCAN can give a metal moments that are too large, or that the real one lacks, and can choose the wrong order."], "caution": "Some of these results are doubtful; see the notes after them.", "structure": {"cell": {"a": 10.825}, "sites": [["Zr", "8c", 0.25, 0.25, 0.25], ["Fe", "4a", 0, 0, 0], ["Fe", "32f", 0.3874, 0.3874, 0.3874], ["Fe", "48h", 0, 0.1721, 0.1721], ["B", "24e", 0.2717, 0, 0]], "relaxed_in": "r²SCAN", "starting_structure": "a calculated one from the Alexandria database"}, "values": {"sites": {"Zr": {"Vzz_1e21_V_per_m2": 0.0}, "Fe1": {"Vzz_1e21_V_per_m2": 0.0}, "Fe2": {"Vzz_1e21_V_per_m2": 3.91, "asymmetry": 0.0}, "Fe3": {"Vzz_1e21_V_per_m2": 2.66, "asymmetry": 0.64}, "B": {"Vzz_1e21_V_per_m2": 0.38, "asymmetry": 0.0, "Vzz_axis": "along ⟨100⟩", "isotope": "11B", "quadrupole_coupling_size_MHz": 0.371, "highest_NQR_line_MHz": 0.185}}}, "ground_state": {"method": "r²SCAN", "program": "dft", "energy_above_hull_meV_per_atom": 91, "magnetic_order": "ferrimagnetic"}, "notes_on_the_results": {"notes": ["Among the atoms of B, Vzz lies along 3 different directions.", "By Löwdin's projections, B's p orbital along the axis of Vzz holds 1.01 electrons, and the two across it 1.04 each on average. These counts move charge from anions to cations, so they compare only between sites with like neighbours, and to about 0.03 electron. In our tests an imbalance of under 0.2 electron followed the gradient poorly.", "At Fe2 and Fe3, a coarser mesh of k-points may change the gradient by up to a quarter, or by 0.04 × 10²¹ V/m² where it is small."]}, "run_times": {"this_property": ["r²SCAN single point with electric field gradients, 2 runs (29 atoms, spin-polarised): 1.8 min (6×6×6 k-mesh) and 2.0 min (7×7×7 k-mesh) on 16 vCPUs (Intel Xeon).", "r²SCAN single point (29 atoms, 7×7×7 k-mesh, spin-polarised): 98 s on 16 vCPUs (Intel Xeon).", "Together these used 86 vCPU-minutes."]}}